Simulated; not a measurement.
{"film": "amorphous In–Zn oxide (In:Zn = 1:3)", "defect": "one H in an oxygen vacancy", "series": "Single H atoms in oxygen vacancies in amorphous In–Zn oxide (In:Zn = 1:3), from site to site", "method": "Plane-wave PAW DFT in our DFT code, at the one k-point (¼, ¼, ¼) and at the film's own fixed lattice. r²SCAN found the structures, with the middle of a smooth cutoff at 330 eV in the searches and then at 540 eV. HSE06, DD-PBE0 and HISS are single points at those structures, at 510 eV. DD-PBE0 has 1/ε∞ = 0.252 of exact exchange, by the film's calculated ε∞, and HISS is a double range-separated hybrid. An even number of electrons was relaxed without spin, and then tested for a lower magnetic state in r²SCAN, but in the hybrids only at saddles with a narrow gap. \"HSE06, relaxed\" is no single point, but has each structure converged again in HSE06. At each charge DFT relaxed starting structures about the site, and for a full shell that stayed there a learned potential proposed more. The lowest form at the site was taken, which needn't be the lowest in the cell. Where hops were searched, it then settled, step by step, into any lower minimum that it reaches with its electrons kept, either over less than 0.2 eV or, if that minimum is no hop away, by a way no higher than its lowest hop. Values are for the settled form unless they say otherwise. Only forms with the H on metal were searched, and a hydroxyl beside trapped electrons may lie lower. Further electrons count as the defect's if a metal within 4.2 Å of the H has a good share of them, so their trap may be a new bond beside it. Some starts at −1 moved metals or an O by 1 to 3 Å to make room for one, and how fast such a form arises is unknown. The learned potential followed up only the first round of those starts, and only where that gave a new or lower form. A formation energy has the Fermi level at the conduction edge, counts O from ½O₂ and H from ½H₂ at rest, and has Kumagai and Oba's correction for a charge's images. A level (q/q′) is the Fermi level at which those charges tie. Levels are counted from the same method's conduction edge in the perfect cell, with its atoms at rest, so a negative one is in the gap and a positive one in the band. That edge is at Γ, from a 2×2×2 mesh. Electrons that spread over more than a quarter of the atoms are the band's, and give no value. Atoms' shares and charges, lengths and harmonic wavenumbers are r²SCAN's. A free energy adds the ideal gas and three modes for each atom that comes or goes, and no other change in the film's vibrations or edges. To see whether the glass itself had relaxed, each full shell's form was undone, with any missing O put back in the best of up to 25 holes. A form one hop away wasn't, and may include such a gain. It's the end of one of the lowest few hops, and others may end lower. In, Ga and Zn count as bonded to O within 2.65, 2.35 and 2.5 Å, and to H within 2.45, 2.2 and 2.25. A bond to O is broken or made if it passes that by 0.15 Å on both sides. Coordinates are in Å from the O, the vacant site, the H or the middle of two H.", "film's_making": "The film is modelled by 7 cubic, periodic and stoichiometric cells of 153 atoms, with no surface and no hydrogen of their own. A learned potential cooled each from a melt, at 30 K/ps from 1,900 to 700 K, at no pressure. Most compositions were cooled more slowly, but those like this one then tend to crystallise. 3 more of this film's cells were dropped for beginning to crystallise. r²SCAN relaxed the cells to zero pressure, though a cube keeps a shear stress of about 1 GPa, and aged them: it put a vacancy (neutral, and +2) or a proton at each O, or a hydride beside each metal atom, relaxed, undid that and relaxed again, and kept any form that was over 0.04 eV lower with no O–O or metal–metal bond. A wider search can still find lower ones. A sputtered or ALD film isn't made so, and its structure may differ.", "known_errors": "At 34 sites r²SCAN's search was repeated with twice the effort and another seed. Of their 60 forms, 49 kept their energy within 0.05 eV. Seven came out lower, by up to 0.4 eV (about 30% of r²SCAN's gap), and four higher, by up to 0.75. Forms in five compositions were relaxed again in cells eight times as large, in r²SCAN at the lower cutoff and with no new search. Some bare vacancies then gave their electrons to the band, and fell by 0.4 to 1.5 eV (30% of r²SCAN's gap or more), so the small cell can hold forms that a film wouldn't. They were all three neutral ones whose filled level lay within 0.3 eV of the conduction edge, three of 13 from there to 0.7, and seven of nine at +1 within 0.6, but none of 13 deeper forms. With electrons kept at the defect, 39 levels moved by 0.05 eV (root mean square; 4% of that gap), and 81 formation energies by 0.06, but 20 others, in which more than five atoms move over 0.5 Å, by 0.18 (15%). At the same structures, 16 r²SCAN levels differed in VASP by 0.04 eV, and 40 formation energies by 0.07 (root mean squares; 3 and 5% of the gap). From each method's conduction edge, 29 levels lay on average 0.57 eV higher in r²SCAN than in the RPA with G₀W₀'s edge, and 0.40 higher in HSE06 (19 and 14% of G₀W₀'s gap). DD-PBE0's and HISS's differed from the RPA's by 2 and 5% of it (root mean squares), though their gaps are 17% wider. Those tests were made before starts that rearrange the film were added at −1. With about twice the starts, that form's energy then stayed within 0.05 eV at 11 of 16 sites, fell at two, by up to 0.7 eV (about half of r²SCAN's gap), and rose at three, by up to 0.5. In cells eight times as large, 20 forms with two electrons trapped beside one H were relaxed again too. Five of the nine whose filled level lay over r²SCAN's conduction edge or within 0.3 eV of it gave them to the band, but none of 11 deeper ones. With their electrons kept, their levels moved by 0.05 eV (root mean square; 3% of r²SCAN's gap). ", "lab_check": "We found no measured thermodynamic level or formation energy of this defect in an amorphous film, so those and their trends with composition are unchecked. In crystalline ZnO, r²SCAN makes H on an O site a shallow donor, as is observed. Five of hydrogen's harmonic wavenumbers in crystalline ZnO and In₂O₃ were 5.3% from measured ones in r²SCAN (root mean square, with the stretches' anharmonicity taken out), which just misses our bar of 5%. This defect's two were 8% low and 5% high. HSE06's gap of amorphous InGaZnO₄ is 21% under measured ones, and DD-PBE0's and HISS's are 8 to 9% over.", "cell": {"atoms": "In18 Zn54 O81", "side_Å": 12.4, "film's_density_g/cm³": 6.03}, "site": "cell 5, site 72 (Zn4), an O that was chosen at random, apart from its cell's others", "that_O_in_the_perfect_film": {"its_metals_(and_how_many_O_each_has)": "Zn at 1.96 Å (4 O), Zn at 1.96 Å (4 O), Zn at 2.00 Å (4 O), Zn at 2.05 Å (4 O)", "Bader_charge_e": -1.28, "electron's_potential_energy_over_the_mean_at_O_eV": -0.13, "atoms_within_3.5_Å_xyz": "O 0.00 0.00 0.00; Zn 1.36 -0.23 1.39; Zn -1.88 0.26 0.52; Zn 0.84 1.37 -1.19; Zn 0.48 -1.74 -0.97; O 1.09 -0.73 -2.54; O 1.90 -2.37 0.21; O 1.02 3.03 0.03; O -2.33 -1.19 1.96; O -3.09 0.78 -0.96; O 0.93 -1.33 2.96; O -0.25 1.87 -2.83; O 3.35 0.03 0.86; O -2.37 1.70 1.89; O 1.83 1.26 2.70"}, "cell's_gap_eV": {"r²SCAN": 1.01, "HSE06": 2.14, "DD-PBE0": 2.84, "HISS": 3.02, "HSE06, relaxed": 2.17}, "calculated_static_permittivity_in_the_correction": 13.3, "charges": [{"charge": "+1", "starting_structures": "28", "hydrogen_is": "H on metal", "hydrogen": [{"nearest_O_Å": 2.922, "its_metals": "Zn at 1.88 Å (4 O), Zn at 1.90 Å (3 O), Zn at 1.97 Å (4 O)", "Bader_charge_e": -0.47}], "from_the_chosen_site_Å": 0.32, "film's_change": {"furthest_move": "Zn by 0.91 Å", "move_over_0.5_Å": "2 Zn", "bonds_broken": "1 Zn–O", "bonds_made": "1 Zn–O"}, "atoms_within_3.5_Å_xyz": "H 0.00 0.00 0.00; Zn 1.40 -0.62 1.09; Zn -1.86 0.03 0.37; Zn 0.93 1.07 -1.37; O 1.05 2.72 -0.17; O 1.11 -1.03 -2.53; O 1.82 0.95 2.40; O 1.90 -2.53 0.08; O -2.26 -1.42 1.74; O -2.34 1.45 1.72; O -3.01 0.49 -1.13; Zn 0.87 -2.73 -1.56; O 0.92 -1.60 2.72; O -0.19 1.56 -2.98; O 3.38 -0.22 0.60", "H's_wavenumbers_cm⁻¹": [891, 790, 700], "formation_energy_eV": {"r²SCAN": 3.09, "HSE06": 3.17, "DD-PBE0": 3.49, "HISS": 3.85, "HSE06, relaxed": 3.19}, "of_which_the_images'_correction_in_r²SCAN_eV": 0.12, "to_add_for_a_free_energy_eV": {"for its O, against 0.2 bar of O₂": {"100 °C": -0.39}, "for its H, against 0.05 bar of H₂": {"100 °C": 0.26}, "note": "Those two gases can't be in equilibrium together. In H₂, water sets a far lower potential for O, which wasn't calculated."}}, {"charge": "0", "starting_structures": "2, of which 1 trapped their charge elsewhere in the film and 1 gave electrons to the conduction band"}, {"charge": "−1", "starting_structures": "68, of which 50 gave electrons to the conduction band and 3 trapped their charge elsewhere in the film", "hydrogen_is": "H on metal", "hydrogen": [{"nearest_O_Å": 2.32, "its_metals": "Zn at 1.63 Å (3 O), Zn at 1.66 Å (3 O)", "Bader_charge_e": -0.4}], "trapped_electrons": {"of_the_highest_filled_level": "In with 3 O has 20% (and gains 0.74 e), Zn with 3 O has 13% (and gains 0.28 e)", "closest_of_those_metals": "In–Zn at 2.50 Å, against 2.88 in the perfect film"}, "from_the_chosen_site_Å": 0.87, "film's_change": {"furthest_move": "O by 3.02 Å", "move_over_0.5_Å": "1 O and 2 Zn", "bonds_broken": "1 In–O and 3 Zn–O", "bonds_made": "2 Zn–O"}, "atoms_within_3.5_Å_xyz": "H 0.00 0.00 0.00; Zn 0.93 -0.72 1.13; Zn 0.53 0.78 -1.37; O -1.29 -1.90 -0.34; Zn -2.43 -0.59 0.38; O 0.73 2.48 -0.18; O 1.48 0.59 2.54; O 2.93 -0.67 0.61; Zn 0.12 -2.80 -1.27; O 0.72 -1.52 -2.60; O 2.40 1.14 -1.86; O -0.61 1.13 -2.98; O 0.53 -2.00 2.57; O -2.82 0.87 1.72", "H's_wavenumbers_cm⁻¹": [1639, 1007, 564], "trapped_electrons'_Kohn–Sham_level_eV": {"r²SCAN": -0.26, "HSE06": -0.93, "DD-PBE0": -1.61, "HISS": -1.48, "HSE06, relaxed": -0.94}, "formation_energy_eV": {"r²SCAN": 5.2, "HSE06": 4.87, "DD-PBE0": 4.56, "HISS": 4.81, "HSE06, relaxed": 4.84}, "of_which_the_images'_correction_in_r²SCAN_eV": 0.08, "to_add_for_a_free_energy_eV": {"for its O, against 0.2 bar of O₂": {"100 °C": -0.39}, "for its H, against 0.05 bar of H₂": {"100 °C": 0.31}, "note": "Those two gases can't be in equilibrium together. In H₂, water sets a far lower potential for O, which wasn't calculated."}}], "level_(+1/−1)_from_the_conduction_edge_eV": {"r²SCAN": 1.06, "HSE06": 0.85, "DD-PBE0": 0.53, "HISS": 0.48, "HSE06, relaxed": 0.83}, "stable_charge_at_the_conduction_edge,_before_any_hop": {"r²SCAN": "+1", "HSE06": "+1", "DD-PBE0": "+1", "HISS": "+1", "HSE06, relaxed": "+1"}, "those_methods_agree_on_it": true, "formation_energy_of_this_site's_vacancy_with_no_H,_before_any_settling_elsewhere,_by_charge_eV": {"+2": {"r²SCAN": 3.61, "HSE06": 3.92, "DD-PBE0": 4.56, "HISS": 4.98, "HSE06, relaxed": 3.96}, "0": {"r²SCAN": 4.08, "HSE06": 3.91, "DD-PBE0": 3.93, "HISS": 4.34, "HSE06, relaxed": 3.9}}, "energy_of_filling_it_from_H₂,_for_each_H,_with_electrons_at_the_conduction_edge_eV": {"from charge 0 to +1": {"r²SCAN": -0.99, "HSE06": -0.74, "DD-PBE0": -0.43, "HISS": -0.5, "HSE06, relaxed": -0.72}, "from charge +2 to +1": {"r²SCAN": -0.52, "HSE06": -0.75, "DD-PBE0": -1.07, "HISS": -1.14, "HSE06, relaxed": -0.77}}, "notes": ["At charge −1, in r²SCAN, the highest filled level lies over the conduction edge or within 0.3 eV of it, so in a larger cell the band may take its electrons."], "note_on_the_runs": "A run of rough relaxations has up to four, with the time of all and the steps of the longest.", "run_times": ["rough r²SCAN relaxations of a search, in our DFT code, 14 runs (153 atoms): 53 to 391 s each on 8 vCPUs (AMD EPYC).", "relaxations with a learned potential, and not DFT, 2 runs (153 atoms): 3 to 5 s each on one shared H100.", "rough r²SCAN relaxations of a search, in our DFT code, 18 runs (153 atoms): 111 to 1,495 s each on 4 vCPUs (AMD EPYC, Intel Xeon).", "r²SCAN relaxation and single point, in our DFT code, 3 runs (153 atoms): 195 to 266 s each on 8 vCPUs (AMD EPYC).", "single points in HSE06, DD-PBE0, HISS, with the search for lower states, in our DFT code, 2 runs (153 atoms): 33 to 40 s each on one H200.", "HSE06 relaxation and single point, in our DFT code, 2 runs (153 atoms): 17 s each on one H200.", "r²SCAN force constants by finite differences, in our DFT code, 3 runs (153 atoms): 135 to 192 s each on 8 vCPUs (AMD EPYC).", "single points in HSE06, DD-PBE0, HISS, with the search for lower states, in our DFT code (153 atoms): 972 s on 16 vCPUs (Intel Xeon).", "HSE06 relaxation and single point, in our DFT code (153 atoms): 922 s on 16 vCPUs (Intel Xeon).", "the molecule O₂ in each method, in our DFT code (2 atoms): 72 s on one H200.", "the molecule H₂ in each method, in our DFT code (2 atoms): 55 s on one H200.", "single points in r²SCAN, HSE06, DD-PBE0, HISS, with the search for lower states, in our DFT code (153 atoms): 93 s on one H200.", "single points in HSE06, with the search for lower states, in our DFT code (153 atoms): 32 s on one H200."]}